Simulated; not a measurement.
{"formula": "SrY2Sn9", "space_group": "P4/mmm", "property": "Bader charges", "method": {"name": "r²SCAN, with Bader's analysis of the density", "program": "our DFT code", "known_error": "In our tests on over 100 crystals, our DFT code's and VASP's mean charges of an element differed by 0.01 e in the median, and by about 0.3 e at most, in perchlorates, where our DFT code's match a calculation with all the electrons."}, "notes": ["Sites are numbered by element in the order of the structure's list, and are given only where an element's atoms differ by 0.05 e or more.", "A Bader charge is not an oxidation state: in a salt it's usually smaller, and in an alloy it also counts how the atoms share the space.", "Our own script averages the atoms' charges, and gives any maximum of the density on a bond between two like atoms of a non-metal or metalloid to those atoms.", "Electrons between the atoms, as in an electride, count as an atom's unless the density has a maximum there.", "The values leave out spin–orbit coupling.", "The remaining notes are on the crystal's structure and ground state.", "r²SCAN puts grey tin, the reference for Sn, about 0.1 eV per atom too far below white tin, the metal (against the real difference in Mehl et al., arXiv:2010.07168). So a metal's formation energy can be about 0.1 eV too high for each Sn atom, as our fit to measured intermetallics also finds, with a wide scatter. That changes its energy above the hull only where elemental Sn is a competing phase."], "structure": {"cell": {"a": 4.77, "c": 14.078}, "sites": [["Sr", "1a", 0, 0, 0], ["Y", "2g", 0, 0, 0.3377], ["Sn", "1c", 0.5, 0.5, 0], ["Sn", "2e", 0, 0.5, 0.5], ["Sn", "2h", 0.5, 0.5, 0.3362], ["Sn", "4i", 0, 0.5, 0.1737]], "relaxed_in": "r²SCAN", "starting_structure": "a guess, made by putting other elements into a known structure and scaling its cell"}, "values": {"mean_charges_e": {"Sr": 1.29, "Y": 1.57, "Sn": -0.49}, "charges_of_unlike_sites_e": {"Sn1": -0.43, "Sn2": -0.55, "Sn3": -0.48, "Sn4": -0.48}, "mean_basin_volumes_Å3": {"Sr": 18.6, "Y": 17.3, "Sn": 29.7}}, "ground_state": {"method": "r²SCAN", "program": "our DFT code", "energy_above_hull_meV_per_atom": 76, "magnetic_order": "none"}, "run_times": {"this_property": ["Our DFT code, r²SCAN single point with Bader charges (12 atoms, 288 k-points): 41 s on 4 vCPUs (AMD EPYC)."]}}